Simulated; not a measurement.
{"formula": "K3Mn2O8", "space_group": "R-3m", "property": "surface energy and work function", "of": {"face": "(0 0 0 1)", "termination": "K, with 3 O at 0.62 Å beneath it as cut"}, "method": {"name": "r²SCAN on a slab", "program": "dft", "known_error": "In our r²SCAN tests on four faces of Fe and Ni, work functions were 0.25 to 1.0 eV too low, and Fe's mean surface energy matched measurement; other magnets' are untested."}, "notes": ["The slab was started in the crystal's magnetic order, and no other was tried at the face.", "The surface stress is rough: in our test on one face of a metal, it went from 0.8 to 1.9 N/m with the mesh and the thickness.", "The moments are sizes, for each element's outermost atoms, however deep those lie. Each is within a sphere whose radius is about 0.4 of its atom's shortest bond, so a change in that bond at the face changes the value by that alone.", "The cut breaks 21.2 K–O (2.82 Å) bonds per nm², for the two new faces together.", "The slab's atoms weren't shaken in DFT, so any distortion that orders the orbitals at the face may have been missed. In our tests with a U on six faces whose ions have a choice of orbitals, shaking lowered two surface energies, by 12 and 23%.", "The slab is bare and stoichiometric. A learned potential (PET-OMat) chose its cut and starting positions, from which r²SCAN relaxed it. A reconstruction may have been missed, and no other thickness was tried.", "The remaining notes are on the crystal's structure and ground state.", "Without a U, r²SCAN can turn an insulating oxide or halide with moments into a metal.", "r²SCAN can give a metal moments that are too large, or that the real one lacks, and can choose the wrong order."], "caution": "Some of these results are doubtful; see the notes after them.", "values": {"surface_energy_J_per_m2": 0.25, "work_function_eV": 3.76, "tensile_surface_stress_averaged_over_directions_N_per_m": 0.2, "outer_atoms_move_out_from_slab_middle_A": {"K": -0.13}, "moment_within_spheres_of_topmost_atoms_μB": {"Mn": 0.38}, "their_moment_within_spheres_in_the_crystal_μB": {"Mn": 0.42}}, "structure": {"cell": {"a": 5.716, "c": 21.188}, "sites": [["K", "3a", 0, 0, 0], ["K", "6c", 0, 0, 0.2036], ["Mn", "6c", 0, 0, 0.4076], ["O", "6c", 0, 0, 0.3317], ["O", "18h", 0.1537, 0.8463, 0.5664]], "relaxed_in": "r²SCAN", "starting_structure": "a calculated one from the Materials Project", "slab": {"atoms": 26, "thickness_A": 14.1, "surface_cell": {"a": 5.71, "b": 5.71, "gamma": 60.0}}}, "ground_state": {"method": "r²SCAN", "program": "dft", "energy_above_hull_meV_per_atom": 0, "magnetic_order": "ferromagnetic", "kind_of_order_is_decided_in_this_method": false}, "notes_on_the_results": {"notes": ["The atoms of so soft a crystal can stay where the learned potential left them, with forces under the limit, so the outer atoms' moves are unsure.", "In r²SCAN+U (U = 1.7 eV on Mn) the crystal is a metal. Here it's relaxed and cut without the U, which our slabs keep only for closed shells, or for magnets with a clear gap. The slab's d or f electrons may still have settled in other orbitals than the crystal's, which isn't checked directly.", "The remaining notes are on the crystal's structure and ground state.", "The magnetic order is undecided, since the lowest states are too close to rank with confidence."]}, "run_times": {"this_property": ["The learned potential PET-OMat, first guess at the structure, which DFT may not use (13 atoms): 11 s on 4 vCPUs (AMD EPYC).", "The learned potential PET-OMat, screening and relaxations of candidate slabs, 3 runs (at most 96 atoms): from 2.7 min (1 face) to 8.8 min (13 faces) on 16 vCPUs (AMD EPYC), summing to 14 min.", "r²SCAN relaxation in a fixed cell, 4 runs (spin-polarised, cell with vacuum): from 57 s (26 atoms, 49 k-points, 4 steps) to 6.4 min (78 atoms, 20 k-points, 5 steps) on 16 vCPUs (AMD EPYC), summing to 15 min.", "r²SCAN single point, 8 runs (spin-polarised): from 58 s (13 atoms, 10×10×10 k-mesh) to 8.0 min (78 atoms, 35 k-points, cell with vacuum) on 16 vCPUs (AMD EPYC), summing to 23 min.", "Together these used 14 vCPU-hours.", "These runs were for 4 cuts of its faces together."]}}